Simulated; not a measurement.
{"material": "amorphous Si₀.₇Mg₀.₃O₁.₇ on GaN", "family": "amorphous insulators on GaN and silicon carbide", "design": {"channel": "GaN", "host": "Si", "guest": "Mg", "share": 0.3, "nitrogen": 0}, "what": "band alignment of amorphous Si₀.₇Mg₀.₃O₁.₇ on GaN(0001)", "method": "The line-up is the mean of 10 stacks in r²SCAN, and the insulator's edges are the median of 6 vibrating cells in dielectric-dependent PBE0. All were quenched with the learned potential PET-MAD. The channel's edges are HSE06's, with spin–orbit coupling. The code is our DFT code, but for the channel's lattice and spin–orbit shift and the permittivity, which are VASP's. The interfaces are abrupt, with no interlayer. A stack has a gap if r²SCAN gives it over 0.3 eV at its one k-point. The others are averaged in, and the barriers are unsound if they are the majority. The optical permittivity is from r²SCAN in VASP.", "check_against_measurements": {"summary": "Barriers for holes were compared with 18 photoemission values from three groups, mostly of simple oxides on GaN. A change of insulator within one group's values was 0.63 eV off, against 1.03 eV for predicting no change, but among the metal oxides alone it was hardly better than predicting no change. Barriers for electrons failed the same check (1.6 eV off, no better than no change), and oxynitrides, the interface's own dipole and the other properties are unchecked.", "properties": {"barrier for holes": {"bar": "missed, with an error in a change of 0.63 eV, where 0.5 was allowed and predicting no change gives 1.03", "least_change_taken_as_resolved": "0.65 eV"}}, "failed": {"barrier for electrons": "an error in a change of 1.63 eV, against a bar of 0.50 and 1.60 for predicting no change"}}, "known_limit": "Against 12 measured cases on GaN and SiC, ten of this method's conduction edges were within about 0.8 eV, as often high as low. MgO's was about 3 eV too low, and that of an oxide of Al and Ti 1.5 eV too high. So a change in the barrier for electrons between insulators was no better than predicting none.", "caveats": ["By our own rule, a cell is partly crystallised if its cations' strongest Bragg peak is over half a perfect crystal's. Glassy ones have 0.15 to 0.4 of it, and some lie between.", "The hybrid's gaps of these glasses can miss those of real films by about 2 eV either way. Silica's is 9.9 eV against a measured 8.9 (Afanas'ev and Stesmans, 2000), and MgO's barriers on GaN are 2.3 eV for holes and 0.1 for electrons, against a measured 1.2 and 2.8 (Supardan and colleagues, 2019)."], "against_photoemission": "This very pair wasn't compared. In the check's SiO₂ on GaN, the barrier for holes is within 0.1 eV of the median of 2 series of measurements (whose values span 1.2 eV). This design may miss by another amount.", "percent_of_stacks_with_a_gap": 100.0, "channel_gap_ev": 3.154, "values": {"electron_barrier_ev": 3.728, "hole_barrier_ev": 1.561, "insulator_gap_ev": 8.444, "density_g_cm3": 2.365, "optical_permittivity": 2.247}, "standard_errors_of_sampling": {"electron_barrier_ev": 0.204, "hole_barrier_ev": 0.189, "insulator_gap_ev": 0.08, "density_g_cm3": 0.009, "optical_permittivity": 0.009}, "partly_crystallised_but_counted_with_the_rest": {"stacks": "0 of 10", "cells_of_the_glass": "0 of 6"}, "definitions": "The barrier for holes is the channel's valence edge less the insulator's, and that for electrons is the insulator's conduction edge less the channel's. By our own rule, the glass's valence edge passes over one filled level for every 20 anions, which in oxides usually puts it 0.2 to 0.7 eV under the highest, and with nitrogen can put it further. Its conduction edge passes over up to as many empty levels that are spread over fewer than ten atoms.", "run_times": ["r²SCAN and HSE06 on the channel's crystal in our DFT code (4 atoms): 11 s on 16 vCPUs (Intel Xeon).", "melt, quench and vibrations of the glass with PET-MAD, 6 runs (119 atoms): 2,478 to 2,575 s each on 4 vCPUs (AMD EPYC).", "r²SCAN relaxation of the glass in our DFT code, 6 runs (119 atoms): 84 to 289 s each on 16 vCPUs (AMD EPYC).", "levels of the glass in our DFT code, once with HSE06 and twice with dielectric-dependent PBE0, 6 runs (119 atoms): 257 to 471 s each on 16 vCPUs (AMD EPYC, Intel Xeon).", "melt and quench of the insulator on the channel with PET-MAD, 10 runs (304 atoms): 686 to 1,648 s each on 16 vCPUs (AMD EPYC, Intel Xeon).", "r²SCAN relaxation of the stack in our DFT code, 10 runs (394 atoms): 387 to 840 s each on 16 vCPUs (Intel Xeon)."]}